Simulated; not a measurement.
{"formula": "MgSeO3", "space_group": "Pnma", "property": "point defect", "of": {"defect": "Sc on Mg's site"}, "method": {"name": "r²SCAN supercell at one k-point, searched from several starting structures in PBEsol, relaxed in VASP, given its energies by single points in our DFT code, corrected for its size, and set against HSE06's band edges", "program": "VASP 6.6.1 for the supercells' structures, with our DFT code for their energies, our DFT code for the band edges and the permittivity, and pydefect 0.10.1 for the correction", "known_error": "Twenty donors' levels were 0.15 eV from measured ones on average, but the seven deeper than 0.1 eV were 0.4 off and the worst 1.4; formation energies were 0.5 eV off for Schottky and Frenkel pairs, nearly all in halides, and a like calculation of neutral oxygen vacancies was 0.8 eV off. All those tests but the oxygen vacancies' had VASP's energies for the supercells, and not our DFT code's. The cells weren't relaxed again in our DFT code, which would usually change the energies only slightly."}, "notes": ["Charges from +1 to −1 were calculated, in a supercell of 80 atoms whose images lie 10.0 Å apart. There, at one mean-value k-point, away from Γ, VASP relaxed twelve defect structures with PBEsol, and then, with r²SCAN, the best at each charge that the defect held. A relaxation stops, often at its first step in the second functional, once it is predicted to gain under 4 meV more in the first or 8 meV in the second, and that gain is counted. One that runs out of steps may have up to 50 meV left. The size correction (after Kumagai and Oba) uses a static permittivity of 7.2 to 10.6 by axis.", "Where Sc has a partly filled d or f shell, its levels are less sure, since r²SCAN misplaces such a shell.", "The remaining notes are on the crystal's structure and ground state.", "A real form can lie above another if it is made at high pressure or temperature. DFT can also misrank two forms, as r²SCAN puts rutile above anatase, and hcp Co above bcc.", "The gap in r²SCAN is typically 20 to 30% too narrow, by our tests."], "caution": "Some of these results are doubtful; see the notes after them.", "structure": {"cell": {"a": 5.933, "b": 7.663, "c": 5.004}, "sites": [["Mg", "4a", 0, 0, 0], ["Se", "4c", 0.0224, 0.25, 0.4819], ["O", "4c", 0.0691, 0.25, 0.8208], ["O", "8d", 0.1825, 0.0787, 0.3619]], "relaxed_in": "r²SCAN", "starting_structure": "a calculated one from the Materials Project"}, "values": {"host_band_gap_eV": 5.61, "stable_charges": [1, -1], "transition_levels": [{"charges": "+1/-1", "above_valence_band_eV": 3.48, "below_conduction_band_eV": 2.14}], "formation_energy_with_fermi_level_at_valence_band_top_eV": {"+1": -1.32, "0": 2.68, "-1": 5.63}, "formation_energy_with_fermi_level_in_mid_gap_eV": 1.48, "growth_for_these_energies": {"favours_the_defect": "most", "chemical_potentials_from_elements_at_0_K_eV": {"Sc": -7.81, "Mg": -4.93}, "in_equilibrium_with": ["elemental Se", "solid Sc₂O₂(SeO₃) from OQMD", "solid Sc₂(SeO₃)₃ from the Materials Project"]}}, "ground_state": {"method": "r²SCAN", "program": "our DFT code", "energy_above_hull_meV_per_atom": 37, "magnetic_order": "none"}, "notes_on_the_results": {"notes": ["Aligned by the mean electrostatic potential, HSE06's valence-band top lies 0.59 eV below r²SCAN's, and its conduction-band bottom 0.39 eV above r²SCAN's, whose gap is 4.63 eV with the supercell's settings. Unless it is said below, a deep level stays put while those edges move, so its depth changes by that edge's shift.", "The formation energies and levels are from single points in our DFT code with r²SCAN, at the same k-point, on the structures that VASP relaxed: the perfect cell's and the defect's at charges of +1, 0 and −1. The elements' energies are our DFT code's too, as the chemical potentials are. The structures, the spins and the orbitals that decide which states count are VASP's. So are r²SCAN's own gap and band edges above.", "The level (+1/−1) takes more than one electron at once (negative U), and there the charge 0 lies 0.53 eV higher.", "At a charge of +1, it has 6 O at 2.09 to 2.17 Å, where Mg had 6 O at 2.09 to 2.19 Å. At a charge of −1, it has 5 O at 1.92 to 2.33 Å, where Mg had 6 O at 2.09 to 2.19 Å (of which 1 O is now 2.39 Å away), and lies 0.3 Å off the site, and one O atom has moved 1.1 Å towards the defect's site.", "O₂ is taken as no richer than at 1000 K and 1 bar, and all else is at 0 K. With the Fermi level less than 1.32 eV above the valence-band top its energy is below zero, so it would form until it had pushed the Fermi level back.", "Only the nearest neighbours are listed, so longer bonds may be left out. HSE06 often makes so wide a gap too narrow, by a few tenths of an eV or, in the widest, by over 2 eV, so levels may lie further from one edge or both than is given, and one just inside the true gap may be missed. The edges' error also passes into the formation energies of charged states, and of those with a shallow or localised carrier.", "The remaining notes are on the crystal's structure and ground state.", "The crystal lies 37 meV per atom above another structure of this formula, one built by analogy with a form of NiSeO₃, in space group C2/c."]}, "run_times": {"this_property": ["Our DFT code, r²SCAN single point (20 atoms, 54 k-points): 10 s on 4 vCPUs (AMD EPYC).", "Our DFT code, HSE06 single point with band energies (20 atoms, 24 k-points, bands at 2 k-points): 53 s on 16 vCPUs (AMD EPYC).", "Our DFT code, r²SCAN single point with band energies (20 atoms, 96 k-points, bands at 4 k-points): 14 s on 4 vCPUs (AMD EPYC).", "Our DFT code, r²SCAN DFPT Γ-point phonons, permittivity and Born charges with their ground state (20 atoms, 54 k-points, further k-points of its own for the field's response): 34 s on 16 vCPUs (AMD EPYC).", "pydefect, finite-size charge corrections, 11 runs: 2 to 3 s each on 4 vCPUs (AMD EPYC), summing to 23 s.", "Our DFT code, r²SCAN single point, 4 runs (80 atoms, 1 k-point): from 31 s (charged cell) to 91 s (spin-polarised) on 4 vCPUs (Intel Xeon), summing to 3.2 min.", "Its runs, timed or not, include those on the perfect crystal, and any on an element, but not those behind its hull of competing phases."]}}